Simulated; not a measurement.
{"formula": "Sr2P6O17", "space_group": "P2_1", "property": "point defect", "of": {"defect": "interstitial H"}, "method": {"name": "HSE06 supercell at one k-point, with the atoms held where r²SCAN left them after a search in PBEsol, and corrected for its size", "program": "VASP 6.6.1, with our DFT code for the band gap and the permittivities, and pydefect 0.10.1 for the correction", "known_error": "Hydrogen's levels were 0.09 eV from measured ones on average in eight semiconductors, though in wide gaps it came out deep where a shallow state is also seen."}, "notes": ["Charges from +1 to −1 were calculated, in a supercell of 100 atoms whose images lie 8.7 Å apart. There, at one mean-value k-point, away from Γ, VASP relaxed eleven defect structures with PBEsol, and then, with r²SCAN, the best at each charge that the defect held. A relaxation stops, often at its first step in the second functional, once it is predicted to gain under 4 meV more in the first or 8 meV in the second, and that gain is counted. One that runs out of steps may have up to 50 meV left. The size correction (after Kumagai and Oba) uses a static permittivity of 5.6 to 7.1 by axis.", "Only its likeliest places were calculated, so a lower one may have been missed. Only the nearest neighbours are listed, so longer bonds may be left out.", "The remaining notes are on the crystal's structure and ground state.", "The gap in r²SCAN is typically 20 to 30% too narrow, by our tests."], "caution": "Some of these results are doubtful; see the notes after them.", "structure": {"cell": {"a": 7.189, "b": 13.318, "c": 7.204, "beta": 105.33}, "sites": [["Sr", "2a", 0.19, 0, 0.3784], ["Sr", "2a", 0.2155, 0.7143, 0.6716], ["P", "2a", 0.0134, 0.7799, 0.1016], ["P", "2a", 0.2425, 0.4595, 0.0228], ["P", "2a", 0.2592, 0.4911, 0.4466], ["P", "2a", 0.318, 0.2695, 0.4985], ["P", "2a", 0.3243, 0.9666, 0.8817], ["P", "2a", 0.34, 0.1811, 0.8839], ["O", "2a", 0.079, 0.8212, 0.3], ["O", "2a", 0.0946, 0.552, 0.4727], ["O", "2a", 0.1238, 0.1846, 0.8908], ["O", "2a", 0.1443, 0.5239, 0.8617], ["O", "2a", 0.1464, 0.7505, 0.9882], ["O", "2a", 0.1521, 0.3537, 0.031], ["O", "2a", 0.1693, 0.1924, 0.4134], ["O", "2a", 0.2064, 0.3754, 0.4618], ["O", "2a", 0.2269, 0.979, 0.0359], ["O", "2a", 0.2553, 0.5065, 0.2223], ["O", "2a", 0.2469, 0.9033, 0.7091], ["O", "2a", 0.3517, 0.076, 0.7856], ["O", "2a", 0.3634, 0.2614, 0.7338], ["O", "2a", 0.4564, 0.5155, 0.5623], ["O", "2a", 0.455, 0.435, 0.0198], ["O", "2a", 0.479, 0.1921, 0.0709], ["O", "2a", 0.4942, 0.7748, 0.5459]], "relaxed_in": "r²SCAN", "starting_structure": "a measured one from the Crystallography Open Database"}, "values": {"host_band_gap_eV": 7.49, "stable_charges": [1, -1], "transition_levels": [{"charges": "+1/-1", "above_valence_band_eV": 4.09, "below_conduction_band_eV": 3.39}]}, "ground_state": {"method": "r²SCAN", "program": "our DFT code", "energy_above_hull_meV_per_atom": 0, "magnetic_order": "none"}, "notes_on_the_results": {"notes": ["VASP then ran HSE06 on three of the defect's structures and on the perfect cell, with the atoms held. Those are the states that were stable in r²SCAN or might become so, and the hybrid hasn't tested any other charge. The valence-band top is the perfect cell's highest level, moved by r²SCAN's step from its k-point to the true top, and the gap of 7.5 eV is HSE06's by our DFT code.", "As the Fermi level rises through the gap, the defect's charge goes from +1 to −1. (+1/−1) lies 4.09 eV above the valence-band top and 3.39 eV below the conduction-band bottom. It takes more than one electron at once (negative U), and there the charge 0 lies 1.72 eV higher.", "Counting from the valence-band top, the study from r²SCAN's energies, in the same gap, has (+1/−1) at 3.96 eV.", "At a charge of +1, it has 2 O at 1.13 to 1.32 Å, and 2 O atoms have moved 0.6 to 0.7 Å off their sites. At a charge of −1, it has 1 P at 1.39 Å, and one P atom has moved 0.9 Å towards it.", "HSE06 often makes so wide a gap too narrow, by a few tenths of an eV or, in the widest, by over 2 eV, so levels may lie further from one edge or both than is given, and one just inside the true gap may be missed."]}, "run_times": {"this_property": ["Our DFT code, r²SCAN single point (50 atoms, 20 k-points): 15 s on 16 vCPUs (AMD EPYC).", "Our DFT code, HSE06 single point with band energies (50 atoms, 12 k-points, bands at 1 k-point): 4.1 min on 32 vCPUs (AMD EPYC).", "Our DFT code, r²SCAN single point with band energies (50 atoms, 32 k-points, bands at 4 k-points): 25 s on 16 vCPUs (AMD EPYC).", "Our DFT code, r²SCAN DFPT Γ-point phonons, permittivity and Born charges with their ground state (50 atoms, 20 k-points, further k-points of its own for the field's response): 7.2 min on 16 vCPUs (AMD EPYC).", "pydefect, finite-size charge corrections, 13 runs: 2 to 4 s each on 4 vCPUs, summing to 35 s.", "Its runs, timed or not, include those on the perfect crystal, and the semilocal search for the defect's structures."]}}